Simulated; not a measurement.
{"material": "amorphous SiO₂/largely crystalline HfO₂ with an oxide layer of Al", "family": "dipole layers between amorphous silica and largely crystalline hafnia", "design": {"dopant": "Al", "codopant": null, "share": 50}, "added_cations_1e14_per_cm2": {"Al": 7.26}, "method": "Learned potentials made this structure. NEP89 quenched the two films, and PET-MAD relaxed them, and then, with every mass set to 25 u, melted the middle of the stack at 5000 K, held it at 3200 K for 4.5 ps, cooled it to 1400 K in 9 ps and then to 100 K, and relaxed it. r²SCAN at 500 eV (PAW, Γ point, dipole correction) then relaxed it for up to 12 steps, towards 0.12 eV/Å. Atoms tagged 0 stayed where the potentials put them, and those tagged 2 moved as one body. The undoped stacks' and crystalline oxides' values were calculated beforehand in the DFT code, with the same PAW files. A threshold shift is the vacuum step of a blank, which is the same stack with a layer of HfO₂, less this stack's.", "check_against_measurements": "This method missed its check: for six elements, differences between mean shifts were 0.32 V off, where 0.25 was allowed and predicting no change gives 0.44. That supports a large change's direction, and not its size. The other quantities are unchecked. Measured with Al alone, in other stacks: +40 mV for each 10¹⁴/cm² (Suarez-Segovia et al., IEEE Electron Device Letters), and +0.12 V for 0.56 nm of its oxide (Zheng et al., IEEE Transactions on Electron Devices, 2022).", "limits": "There is no silicon channel, gate metal or fixed charge, and the layer was put at the interface by hand. The potentials have no explicit long-range electrostatics. PET-MAD's energies favour large dipoles more than r²SCAN's do, so it probably exaggerates differences between layers. The slab's free faces can set its gap. The melt's height is fixed by an assumed volume for each oxide, which the added thickness mostly repeats.", "note": "This is one small glass. Its step scatters from glass to glass by 0.6 to 1.2 V, depending on the layer, so only the mean of many is a prediction. A state's shares are as the DFT code divides it among the atoms, and another division would give other shares.", "zero_of_the_shifts": "The blank only adds HfO₂ to HfO₂, which should shift nothing, yet its vacuum step lies 0.26 ± 0.05 V from that of the stack with no layer, for an unknown cause. So the zero of these shifts is unsure by about that much, and those from the blank were mostly more negative than the measured ones.", "threshold_shift_of_all_cells_V": {"mean": 0.183, "standard_error": 0.08, "cells": 128, "mean_from_the_stack_with_no_layer": 0.448}, "r2SCAN": {"vacuum_step_hafnia_less_silica_eV": -1.071, "slab_gap_eV": 4.246, "highest_filled_state_shares": {"Si": 0.0, "O": 0.95, "Hf": 0.05, "Al": 0.0}, "lowest_empty_state_shares": {"Si": 0.0, "O": 0.45, "Hf": 0.52, "Al": 0.03}, "threshold_shift_V": -0.473, "largest_force_left_eV_per_angstrom": 0.651, "dopants": {"Al": {"effective_coordination_number": 3.96, "oxygen_bond_angstrom": 1.785, "share_of_its_oxygens_on_Si": 0.28, "share_of_its_oxygens_on_Hf": 0.72}}, "Si_O_Si_bridges": 44, "oxygens_on_one_Si": 8, "O_O_bonds": 0}, "structure_from_the_learned_potentials": {"cell_angstrom": [10.5, 10.5, 28.0], "elements": "Si O Si Si Si O O O O Si O O Si O O O O O Si O O Si O O Si Si O Si O Si O O O O Si O O Si O Si O O O Si Si O Si Si Si O Si O O O Si O O O O O O O O Si O O O O O Si O O Hf O Hf O O O O O O Hf O O O Hf Hf O Hf O O Hf Hf Hf O O Hf O Hf O O Hf Hf Hf O Hf O O O Hf O O Hf Hf Hf O O O O O O Hf O O Hf O O O O O O O O O O Hf O O Hf Hf O O O O Al Al Al O O O O O O O Al O O Al Al Al Al O O O", "tags": "00001001110001000001110011011001110110111000011011000011100110111100100022121212221221212222211121112112212222112212212112211122222111111211111111111111111111111111", "positions_angstrom": [[8.664, 9.329, 6.083], [10.185, 8.838, 6.022], [7.684, 6.596, 5.936], [7.259, 2.282, 8.362], [8.9, 8.491, 11.007], [2.057, 10.131, 6.004], [5.978, 1.662, 7.568], [2.56, 5.668, 11.051], [4.528, 7.249, 11.885], [2.824, 2.365, 8.932], [9.453, 3.037, 5.09], [3.985, 9.291, 7.48], [4.941, 5.082, 6.11], [10.389, 0.247, 9.435], [10.035, 4.465, 7.339], [1.264, 8.725, 8.068], [8.048, 9.364, 7.603], [1.68, 3.224, 8.136], [7.469, 8.053, 8.403], [3.902, 0.538, 12.238], [3.616, 7.35, 9.398], [3.339, 0.124, 10.721], [6.226, 5.941, 5.593], [8.746, 0.332, 5.473], [5.273, 4.369, 9.018], [3.934, 6.383, 10.648], [8.416, 2.32, 7.247], [9.195, 0.837, 10.423], [4.146, 3.235, 9.119], [5.539, 1.998, 6.023], [4.389, 0.881, 5.752], [9.56, 3.263, 13.817], [10.354, 8.28, 10.29], [7.947, 1.462, 9.592], [3.386, 0.126, 6.794], [2.675, 1.608, 10.362], [0.426, 5.067, 9.761], [2.026, 5.938, 5.957], [8.659, 10.066, 11.28], [4.718, 6.542, 13.325], [6.749, 3.708, 8.948], [6.88, 1.986, 5.1], [7.811, 8.13, 5.335], [4.512, 8.522, 8.781], [0.859, 4.606, 8.253], [9.786, 1.896, 11.503], [0.146, 2.616, 12.669], [1.22, 8.806, 6.446], [1.021, 5.274, 11.271], [5.112, 5.334, 10.292], [9.922, 4.499, 5.71], [8.8, 5.603, 5.314], [1.813, 5.718, 7.558], [5.887, 7.891, 8.262], [9.814, 7.038, 13.378], [0.942, 3.854, 12.015], [3.558, 7.175, 14.398], [4.932, 5.23, 7.713], [3.539, 5.602, 5.491], [2.047, 9.635, 10.539], [1.265, 1.747, 13.398], [0.9, 5.006, 5.193], [4.521, 9.79, 9.921], [0.796, 9.363, 9.522], [7.796, 7.983, 9.953], [8.712, 7.636, 12.349], [4.967, 3.49, 5.799], [1.839, 7.519, 5.704], [9.12, 5.886, 14.402], [8.409, 1.913, 5.676], [7.998, 6.759, 7.551], [3.024, 1.074, 8.037], [6.254, 5.046, 21.385], [7.365, 3.296, 21.094], [4.69, 10.185, 18.762], [10.087, 10.294, 20.897], [9.741, 4.195, 16.711], [7.696, 1.547, 22.908], [3.538, 1.448, 18.611], [4.887, 1.544, 22.86], [10.086, 3.289, 20.892], [3.589, 10.294, 22.483], [5.7, 7.097, 16.89], [2.117, 10.293, 21.091], [7.367, 10.299, 21.095], [1.997, 8.523, 17.763], [1.002, 1.544, 21.374], [5.867, 5.049, 19.208], [1.004, 8.544, 21.376], [2.445, 8.545, 22.906], [2.444, 1.546, 22.9], [8.842, 3.294, 22.481], [1.004, 5.042, 21.375], [9.928, 3.435, 18.611], [3.461, 8.475, 19.188], [5.539, 10.023, 14.232], [6.254, 8.548, 21.383], [2.718, 10.102, 14.531], [2.004, 4.888, 17.304], [8.818, 1.655, 18.431], [4.838, 10.297, 20.9], [4.613, 6.699, 18.663], [7.185, 6.216, 15.58], [8.841, 10.296, 22.483], [7.698, 5.045, 22.91], [9.964, 10.275, 18.749], [10.139, 1.545, 22.853], [4.888, 5.045, 22.859], [2.116, 6.794, 21.092], [6.251, 1.547, 21.384], [4.286, 2.073, 14.314], [3.679, 9.59, 17.011], [3.59, 6.793, 22.484], [3.587, 3.294, 22.483], [9.627, 6.653, 18.794], [10.084, 6.793, 20.893], [4.888, 8.544, 22.856], [5.968, 8.435, 19.19], [2.445, 5.044, 22.905], [2.916, 6.786, 17.278], [0.678, 1.545, 19.325], [8.844, 6.794, 22.484], [7.698, 8.55, 22.91], [3.471, 4.736, 18.655], [4.875, 3.293, 18.817], [3.722, 4.475, 15.912], [4.836, 6.794, 20.9], [10.14, 5.042, 22.849], [4.836, 3.294, 20.901], [2.117, 3.296, 21.088], [10.14, 8.539, 22.852], [7.941, 8.084, 15.545], [0.733, 8.607, 19.316], [8.697, 8.548, 19.1], [6.041, 1.534, 19.23], [7.344, 8.48, 17.595], [0.801, 5.216, 18.946], [7.366, 6.798, 21.1], [4.172, 9.055, 15.154], [7.198, 1.435, 17.256], [4.115, 5.032, 13.357], [0.174, 7.581, 17.043], [1.484, 2.975, 17.355], [7.896, 1.778, 15.534], [1.89, 1.441, 18.045], [2.964, 5.43, 14.638], [5.03, 3.417, 15.331], [6.196, 10.208, 17.299], [1.143, 10.422, 17.47], [8.812, 4.866, 19.23], [0.37, 6.29, 12.364], [6.777, 2.0, 12.97], [6.113, 6.83, 14.011], [1.323, 5.119, 15.147], [9.652, 8.512, 15.856], [10.424, 8.186, 14.314], [5.642, 2.809, 16.951], [10.14, 4.547, 15.073], [5.444, 1.0, 13.326], [7.714, 2.809, 14.168], [2.829, 1.105, 13.698], [8.99, 9.83, 16.963], [6.672, 4.176, 14.879], [8.1, 6.547, 17.464]]}, "structure_after_r2SCAN": {"cell_angstrom": [10.5, 10.5, 28.0], "elements": "Si O Si Si Si O O O O Si O O Si O O O O O Si O O Si O O Si Si O Si O Si O O O O Si O O Si O Si O O O Si Si O Si Si Si O Si O O O Si O O O O O O O O Si O O O O O Si O O Hf O Hf O O O O O O Hf O O O Hf Hf O Hf O O Hf Hf Hf O O Hf O Hf O O Hf Hf Hf O Hf O O O Hf O O Hf Hf Hf O O O O O O Hf O O Hf O O O O O O O O O O Hf O O Hf Hf O O O O Al Al Al O O O O O O O Al O O Al Al Al Al O O O", "tags": "00001001110001000001110011011001110110111000011011000011100110111100100022121212221221212222211121112112212222112212212112211122222111111211111111111111111111111111", "positions_angstrom": [[8.664, 9.329, 6.083], [10.185, 8.838, 6.022], [7.684, 6.596, 5.936], [7.259, 2.282, 8.362], [8.918, 8.354, 11.0], [2.057, 10.131, 6.004], [5.978, 1.662, 7.568], [2.596, 5.417, 10.854], [4.328, 7.131, 11.936], [2.83, 2.369, 8.932], [9.453, 3.037, 5.09], [3.985, 9.291, 7.48], [4.941, 5.082, 6.11], [10.318, 0.149, 9.387], [10.035, 4.465, 7.339], [1.264, 8.725, 8.068], [8.048, 9.364, 7.603], [1.68, 3.224, 8.136], [7.469, 8.053, 8.403], [3.964, 0.33, 12.141], [3.61, 7.349, 9.4], [3.337, 0.076, 10.648], [6.226, 5.941, 5.593], [8.746, 0.332, 5.473], [5.286, 4.368, 9.016], [3.896, 6.318, 10.608], [8.416, 2.32, 7.247], [9.141, 0.715, 10.403], [4.16, 3.232, 9.107], [5.539, 1.998, 6.023], [4.389, 0.881, 5.752], [9.671, 2.857, 13.846], [10.376, 8.192, 10.283], [7.913, 1.406, 9.582], [3.386, 0.126, 6.794], [2.708, 1.588, 10.356], [0.373, 4.969, 9.757], [2.026, 5.938, 5.957], [8.649, 9.928, 11.272], [4.625, 6.285, 13.287], [6.762, 3.706, 8.946], [6.88, 1.986, 5.1], [7.811, 8.13, 5.335], [4.512, 8.522, 8.781], [0.859, 4.606, 8.253], [9.812, 1.732, 11.463], [0.243, 2.364, 12.614], [1.22, 8.806, 6.446], [1.072, 5.079, 11.229], [5.156, 5.351, 10.277], [9.922, 4.499, 5.71], [8.8, 5.603, 5.314], [1.813, 5.718, 7.558], [5.887, 7.891, 8.262], [9.844, 6.737, 13.27], [0.931, 3.672, 11.982], [3.789, 7.015, 14.568], [4.932, 5.23, 7.713], [3.539, 5.602, 5.491], [2.038, 9.614, 10.483], [1.396, 1.457, 13.234], [0.9, 5.006, 5.193], [4.547, 9.782, 9.873], [0.769, 9.31, 9.511], [7.797, 7.908, 9.94], [8.745, 7.393, 12.273], [4.967, 3.49, 5.799], [1.839, 7.519, 5.704], [9.222, 5.48, 14.217], [8.409, 1.913, 5.676], [7.998, 6.759, 7.551], [3.024, 1.074, 8.037], [6.215, 4.07, 21.153], [7.327, 2.32, 20.863], [4.596, 9.267, 18.57], [10.048, 9.318, 20.665], [10.19, 3.878, 16.72], [7.657, 0.571, 22.677], [3.446, 0.56, 18.474], [4.848, 0.568, 22.629], [10.047, 2.313, 20.661], [3.551, 9.318, 22.252], [5.648, 6.192, 16.716], [2.078, 9.317, 20.86], [7.328, 9.322, 20.863], [1.913, 7.614, 17.48], [0.963, 0.567, 21.142], [5.803, 4.076, 18.982], [0.965, 7.568, 21.144], [2.406, 7.569, 22.674], [2.406, 0.57, 22.668], [8.803, 2.318, 22.25], [0.965, 4.066, 21.143], [9.874, 2.507, 18.528], [3.419, 7.403, 18.877], [5.762, 9.701, 14.032], [6.216, 7.572, 21.151], [2.972, 9.925, 14.569], [1.831, 3.897, 17.088], [8.732, 0.812, 18.312], [4.799, 9.32, 20.669], [4.497, 5.662, 18.423], [7.108, 5.575, 15.292], [8.802, 9.32, 22.252], [7.659, 4.069, 22.679], [9.908, 9.341, 18.588], [10.1, 0.569, 22.621], [4.849, 4.069, 22.627], [2.077, 5.818, 20.861], [6.212, 0.571, 21.152], [4.473, 1.707, 14.129], [3.404, 8.921, 16.95], [3.551, 5.817, 22.253], [3.549, 2.318, 22.252], [9.592, 5.667, 18.487], [10.046, 5.817, 20.661], [4.849, 7.567, 22.624], [5.916, 7.592, 19.01], [2.406, 4.068, 22.673], [2.789, 5.855, 16.842], [0.661, 0.593, 19.081], [8.805, 5.818, 22.252], [7.659, 7.574, 22.678], [3.384, 3.85, 18.473], [4.768, 2.34, 18.592], [3.878, 3.823, 15.901], [4.798, 5.818, 20.668], [10.101, 4.066, 22.618], [4.798, 2.318, 20.669], [2.078, 2.32, 20.856], [10.101, 7.563, 22.62], [7.847, 7.444, 15.423], [0.731, 7.677, 19.085], [8.687, 7.565, 18.884], [5.991, 0.505, 18.966], [7.238, 7.56, 17.481], [0.79, 4.204, 18.9], [7.327, 5.821, 20.868], [4.441, 8.882, 15.179], [7.217, 0.447, 17.03], [3.875, 4.877, 13.424], [0.003, 6.878, 16.81], [1.521, 1.968, 17.003], [8.049, 1.178, 15.486], [1.842, 0.451, 17.747], [3.152, 5.226, 15.026], [5.161, 2.806, 15.318], [5.931, 9.259, 16.875], [0.933, 9.49, 17.199], [8.699, 3.915, 18.986], [0.489, 6.149, 12.281], [6.991, 1.573, 12.827], [6.157, 6.254, 13.706], [1.471, 4.584, 15.029], [9.517, 7.951, 15.751], [10.377, 7.886, 14.254], [5.655, 1.888, 16.782], [10.272, 4.217, 14.973], [5.584, 0.647, 13.112], [7.89, 2.238, 14.128], [2.964, 0.855, 13.611], [8.685, 9.165, 16.911], [6.785, 3.55, 14.84], [8.039, 5.684, 17.199]]}, "run_times": ["melt and quench of 2 cells with the learned potential PET-MAD, 64 runs (164 atoms): 2,243 to 5,578 s each on 4 vCPUs (AMD EPYC, Intel Xeon).", "r²SCAN relaxation, 128 runs (164 atoms): 92 to 671 s each on 16 vCPUs (AMD EPYC, Intel Xeon).", "HSE06 single point, 4 runs (164 atoms): 344 to 856 s each on 16 vCPUs (AMD EPYC, Intel Xeon)."]}